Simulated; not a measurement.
{"formula": "Ca2AuZn3Ge4", "space_group": "P-4m2", "property": "plasma frequency and Fermi velocity", "method": {"name": "r²SCAN", "program": "The DFT code and BoltzTraP2 26.3.1", "known_error": "In our tests on 28 metals, its plasma frequencies missed the measured ones by 13% in the median and were mostly too high, most of all in the magnets Fe and FeSn, at 1.7 and 2.6 times the measured."}, "notes": ["BoltzTraP2 interpolated the bands from 1672 irreducible k-points. The sums over the Fermi surface are at 300 K, without spin–orbit coupling. The plasma frequency is Drude's, unscreened. All electrons are taken to have one mean free path λ, which isn't calculated. Correlations that make electrons heavier are left out."], "structure": {"cell": {"a": 4.253, "c": 10.731}, "sites": [["Ca", "2g", 0, 0.5, 0.2438], ["Au", "1a", 0, 0, 0], ["Zn", "1b", 0.5, 0.5, 0], ["Zn", "2g", 0, 0.5, 0.6353], ["Ge", "1c", 0.5, 0.5, 0.5], ["Ge", "1d", 0, 0, 0.5], ["Ge", "2g", 0, 0.5, 0.8602]], "relaxed_in": "r²SCAN", "starting_structure": "a calculated one from the Alexandria database"}, "values": {"plasma_frequency_eV": 4.54, "rms_fermi_velocity_1e5_m_per_s": 7.64, "resistivity_times_mean_free_path_1e-16_ohm_m2": 20.2, "lowest_plasma_frequency_eV": 2.59, "highest_plasma_frequency_eV": 5.25, "resistivity_times_mean_free_path_along_best_axis_1e-16_ohm_m2": 15.4, "resistivity_times_mean_free_path_along_worst_axis_1e-16_ohm_m2": 55.0}, "ground_state": {"method": "r²SCAN", "program": "dft", "energy_above_hull_meV_per_atom": 57, "magnetic_order": "none"}, "notes_on_the_results": {"notes": ["The plasma frequency is 5.25 eV in the ab plane and 2.59 along c, with a root mean square of 4.54. On their own k-mesh, these sums have 0.26 states per eV and atom at the Fermi level.", "The resistivity times λ is 15.4 × 10⁻¹⁶ Ω m² in the ab plane and 55.0 along c, with a harmonic mean of 20.2."]}, "run_times": {"this_property": ["r²SCAN single point with band energies (10 atoms, 256 k-points, bands at 50 k-points): 31 s on 4 vCPUs (AMD EPYC).", "r²SCAN single point with band energies, 8 runs (10 atoms, 256 k-points): from 14 s (bands at 252 k-points) to 61 s (bands at 1,672 k-points) on 16 vCPUs (AMD EPYC), summing to 3.8 min.", "BoltzTraP2, band interpolation and Boltzmann transport, 5 runs (10 atoms, 6 bands): from 7 s (50 irreducible k-points) to 34 s (1,672 irreducible k-points) on 4 vCPUs (AMD EPYC), summing to 75 s.", "Together these used 68 vCPU-minutes."]}}